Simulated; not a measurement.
{"formula": "K2AgAs3Se6", "space_group": "P2_1/c", "property": "point defect", "of": {"defect": "Ag on K's site", "site": ["K", "4e", 0.2813, 0.6331, 0.6133]}, "method": {"name": "r²SCAN+rVV10 supercell at one k-point, searched from several starting structures in PBEsol, corrected for its size, and set against HSE06's band edges", "program": "VASP 6.6.1, with our DFT code for the band edges and the permittivity, and pydefect 0.10.1 for the correction"}, "notes": ["Charges from +2 to −2 were calculated, in a supercell of 96 atoms whose images lie 14.7 Å apart. There, at one mean-value k-point, away from Γ, VASP relaxed 17 defect structures with PBEsol, and then, with r²SCAN+rVV10, the best at each charge that the defect held. A relaxation stops, often at its first step in the second functional, once it is predicted to gain under 4 meV more in the first or 8 meV in the second, and that gain is counted. One that runs out of steps may have up to 50 meV left. The size correction (after Kumagai and Oba) uses a static permittivity of 8.9 to 11.8 by axis. Of two sites it is on the one that is lowest at a charge of 0, by 0.08 eV in PBEsol. Its other charges were started only there, and on another site its levels may differ.", "Where Ag has a partly filled d or f shell, its levels are less sure, since r²SCAN misplaces such a shell.", "The remaining notes are on the crystal's structure and ground state.", "r²SCAN+rVV10 puts Cu's and Ag's filled d levels too high, so such a compound's gap is typically 0.6 to 1.1 eV too narrow, and can close."], "caution": "Some of these results are doubtful; see the notes after them.", "values": {"stable_charges": null, "transition_levels": null, "formation_energy_with_fermi_level_at_valence_band_top_eV": null, "formation_energy_with_fermi_level_in_mid_gap_eV": null}, "structure": {"cell": {"a": 12.598, "b": 7.504, "c": 17.93, "beta": 127.96}, "sites": [["K", "4e", 0.0846, 0.1175, 0.2399], ["K", "4e", 0.2813, 0.6331, 0.6133], ["Ag", "4e", 0.0266, 0.0097, 0.4269], ["As", "4e", 0.2816, 0.0919, 0.6575], ["As", "4e", 0.3341, 0.558, 0.3699], ["As", "4e", 0.3863, 0.169, 0.5066], ["Se", "4e", 0.0889, 0.2234, 0.056], ["Se", "4e", 0.1527, 0.6924, 0.229], ["Se", "4e", 0.2158, 0.0943, 0.9196], ["Se", "4e", 0.2522, 0.5844, 0.959], ["Se", "4e", 0.3839, 0.2098, 0.8142], ["Se", "4e", 0.4582, 0.2426, 0.6644]], "relaxed_in": "r²SCAN+rVV10", "starting_structure": "a measured one from the Crystallography Open Database"}, "ground_state": {"method": "r²SCAN+rVV10", "program": "our DFT code", "energy_above_hull_meV_per_atom": 0, "magnetic_order": "none"}, "notes_on_the_results": {"notes": ["The band edges are HSE06's, by our DFT code, 2.1 eV apart. Aligned by the mean electrostatic potential, HSE06's valence-band top lies 0.30 eV below r²SCAN+rVV10's, and its conduction-band bottom 0.27 eV above r²SCAN+rVV10's, whose gap is 1.57 eV with the supercell's settings. Unless it is said below, a deep level stays put while those edges move, so its depth changes by that edge's shift.", "The defect's levels aren't settled, since the search for a trapped hole found only one that has at most a quarter of its orbital on any one atom, and whose depth this method can't give.", "What follows is what came out all the same, and none of it is settled. As the Fermi level rises through the gap, the defect's charge goes from 0 to −2. (0/−2) lies 1.63 eV above the valence-band top and 0.51 eV below the conduction-band bottom. It takes more than one electron at once (negative U), and there the charge −1 lies 0.89 eV higher.", "At a charge of 0, it has 3 Se at 2.54 to 2.68 Å, where K had 8 Se at 3.32 to 3.74 Å, 1 As at 3.53 Å and 1 Ag at 4.03 Å (of which 1 Ag is now 4.56 Å away, 1 As is now 4.10 Å away and 5 Se are now 3.72 to 5.41 Å away), and lies 2.0 Å off the site. At a charge of −2, it has 5 Se at 2.65 to 3.52 Å, where K had 8 Se at 3.32 to 3.74 Å, 1 As at 3.53 Å and 1 Ag at 4.03 Å (of which 1 Ag is now 4.30 Å away, 1 As is now 3.82 Å away and 3 Se are now 4.33 to 4.99 Å away), and lies 1.5 Å off the site, and one Se atom has moved 1.1 Å towards the defect's site.", "Formation energy, not settled: 0.68 eV with the Fermi level in mid-gap (0.68 eV at the valence-band top and −0.35 eV at the conduction-band bottom), under the conditions of growth that favour the defect most, with chemical potentials, counted from the elements at 0 K, of −0.06 eV for Ag and −2.42 eV for K, in equilibrium with solid AgAsSe₂ (structure by analogy). Under the conditions that favour it least, it costs 0.20 eV more. Where the energy is below zero, the defect would form until it had moved the Fermi level.", "These further numbers aren't settled. At a charge of +1 the search for a trapped hole found one that is bound by 0.17 eV, but only 17% of it lies on its leading atom. The distortion that traps the hole costs 0.18 eV, so that its light would peak at 1.78 eV.", "At a charge of 0 it has moved so far that it is really an interstitial beside a vacancy. An electron that might trap itself beside it wasn't sought. Only the nearest neighbours are listed, so longer bonds may be left out."], "on_the_method": {"known_error": "This sort of defect wasn't checked systematically, but donors' levels deeper than 0.1 eV were 0.4 eV from measured ones on average, and anion vacancies' 0.6 eV; formation energies were 0.5 eV off for Schottky and Frenkel pairs, nearly all in halides, and a like calculation of neutral oxygen vacancies was 0.8 eV off."}}, "run_times": {"this_property": ["Our DFT code, r²SCAN single point, 2 runs (48 atoms): 25 s (12 k-points) and 40 s (32 k-points) on 16 vCPUs (Intel Xeon).", "Our DFT code, r²SCAN single point with band energies, 4 runs (48 atoms): from 31 s (18 k-points, bands at 4 k-points) to 2.2 min (12 k-points, bands at 55 k-points) on 16 vCPUs, summing to 5.6 min.", "Our DFT code, HSE06 single point with band energies (48 atoms, 4 k-points, bands at 3 k-points): 1.8 h on 32 vCPUs (Intel Xeon).", "Our DFT code, r²SCAN DFPT Γ-point phonons, permittivity and Born charges with their ground state (48 atoms, 12 k-points, further k-points of its own for the field's response): 22 min on 16 vCPUs (Intel Xeon).", "pydefect, finite-size charge corrections, 20 runs: 2 to 4 s each on 4 vCPUs (AMD EPYC), summing to 50 s.", "Its runs, timed or not, include those on the perfect crystal, and any on an element, but not those behind its hull of competing phases."]}}